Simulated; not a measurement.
{"formula": "Ba2GdRuO6", "space_group": "Fm-3m", "property": "relaxed structure and formation energy", "method": {"name": "r²SCAN", "program": "dft", "known_error": "On oxides and halides in our tests, it missed measured formation enthalpies by 0.07 eV per atom and volumes by 1% on average. Its competing phases and elements may have used any of our builds. Put on one zero, their energies agreed within 0.13 meV per atom in nine of ten, but about one magnetic run in fifty ended in another state."}, "notes": ["A learned potential took the relaxation's first steps, and DFT finished it. No distortion of lower symmetry was looked for, except any that an order of spins or orbitals brings, so the crystal may be unstable against one.", "The hull is built from a list of measured and predicted phases of these elements, in the same method. Most of those were relaxed by a learned potential and then loosely by DFT, which in a few left the potential's cell as it was.", "In our tests the cohesive energies of 22 transition metals missed by 0.4 eV per atom on average, and a compound carries its elements' errors in proportion.", "The formation energy is relative to bcc Ba, ferromagnetic hcp Gd, hcp Ru and O₂ molecules.", "Its gap is called direct or indirect in the zone of the magnetic cell, which is twice as large as the crystal's primitive cell and folds its bands.", "The calculation leaves out spin–orbit coupling, which is strong on Ru, and can change or remove the moments, and with them the order and any gap.", "r²SCAN can choose the wrong magnetic order, or give one to a crystal that really has none."], "caution": "Some of these results are doubtful; see the notes after them.", "values": {"formation_energy_eV_per_atom": -2.706, "energy_above_hull_meV_per_atom": 0, "cohesive_energy_eV_per_atom": 5.85, "band_gap_eV": 0.93, "gap_is_direct": false, "least_direct_gap_eV": 1.06, "density_g_per_cm3": 7.02, "volume_Å3_per_atom": 14.88, "magnetic_order": "antiferromagnetic", "kind_of_order_is_decided_in_this_method": true, "net_moment_μB_per_formula_unit": 0.0, "dimensions_of_bonding": 3, "is_polar": false, "nearest_neighbours_Å": {"Ru–O": 1.95, "Gd–O": 2.25, "Ba–O": 2.98}, "neighbours": {"Ba": "12 O at 2.98 Å [BaO₁₂ cuboctahedron]", "Gd": "6 O at 2.25 Å [GdO₆ octahedron]", "Ru": "6 O at 1.95 Å [RuO₆ octahedron]", "O": "1 Ru at 1.95 Å, 1 Gd at 2.25 Å and 4 Ba at 2.98 Å"}, "shortest_distances_of_other_pairs_Å": {"Ba–Gd": 3.64, "Ba–Ru": 3.64}, "lowest_mixture_of_other_formulas": [{"formula": "Ba3GdRu2O9", "space_group": "P6_3/mmc", "share_of_atoms": 0.375, "formation_energy_eV_per_atom": -2.487}, {"formula": "Ba5Ru2O9(O2)", "space_group": "C2/c", "share_of_atoms": 0.225, "formation_energy_eV_per_atom": -2.271, "structure_is_from": "the Materials Project"}, {"formula": "Ba5Ru2O10", "space_group": "C222_1", "share_of_atoms": 0.212, "formation_energy_eV_per_atom": -2.357, "structure_is_by_analogy": true}, {"formula": "Gd2O3", "space_group": "Ia-3", "share_of_atoms": 0.188, "formation_energy_eV_per_atom": -3.722, "structure_is_from": "the Materials Project"}], "energy_above_that_mixture_meV_per_atom": -64}, "structure": {"cell": {"a": 8.412}, "sites": [["Ba", "8c", 0.25, 0.25, 0.25], ["Gd", "4a", 0, 0, 0], ["Ru", "4b", 0.5, 0.5, 0.5], ["O", "24e", 0.2676, 0, 0]], "relaxed_in": "r²SCAN", "before_relaxation": {"source": "a guess, made by putting other elements into another crystal's structure, and relaxing or resizing it with learned potentials", "space_group": "Fm-3m", "cell": {"a": 8.405}, "sites": [["Ba", "8c", 0.25, 0.25, 0.25], ["Gd", "4a", 0, 0, 0], ["Ru", "4b", 0.5, 0.5, 0.5], ["O", "24e", 0.2672, 0, 0]]}}, "notes_on_the_results": {"notes": ["Through its 12 O, Ba shares faces with 6 Ba, 4 Gd and 4 Ru, and corners with 12 Ba. Through its 6 O, Gd shares faces with 8 Ba, and corners with 6 Ru. Through its 6 O, Ru shares faces with 8 Ba, and corners with 6 Gd.", "The Ba₅Ru₂O₁₀ in the mixture lies 10 meV per atom below a measured form, which is in space group P6_3/mmc (COD 4030644).", "Another structure of this formula, one from the Materials Project in space group C2/m, is level with the crystal, and has nearly the same volume.", "The relaxed crystal is itself among the listed phases, one built by analogy with a form of Ba₂YRuO₆.", "Without a U, the gap in r²SCAN of a compound with moments on an open d shell can be several times too narrow."]}, "run_times": {"relaxation_and_ground_state": ["The learned potential PET-OMat, first guess at the structure, which DFT may not use (10 atoms): 7 s on 4 vCPUs (AMD EPYC).", "r²SCAN single point, 12 runs (spin-polarised): from 10 s (10 atoms, 5×5×5 k-mesh, light settings) to 28 s (10 atoms, 8×8×8 k-mesh) on 4 vCPUs (Intel Xeon), summing to 3.5 min.", "r²SCAN single point (20 atoms, 150 k-points, spin-polarised): 17 s on 16 vCPUs (Intel Xeon).", "r²SCAN relaxation (10 atoms, 5×5×5 k-mesh, spin-polarised, 4 steps): 19 s on 4 vCPUs (Intel Xeon).", "r²SCAN single point with band energies, 2 runs (20 atoms, 150 k-points, spin-polarised): 11 s (bands at 68 k-points) and 19 s (bands at 12 k-points) on 16 vCPUs.", "Together these used 28 vCPU-minutes."]}}